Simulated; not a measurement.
{"formula": "K2Pb3(CO3)3F2", "space_group": "P6_3/mmc", "property": "phonon spectrum", "method": {"name": "harmonic phonons by finite displacements in r²SCAN+rVV10", "program": "The DFT code for the forces and phonopy 4.13 for the interpolation, with our own scripts for the force constants and sums", "known_error": "In our tests of r²SCAN on insulators without moments, the highest optical frequency at Γ, without any longitudinal shift, was typically 1.3% from the measured one (91 crystals) and the entropy at 298 K 1.2% (62), with nine in ten within about 6 and 4%, but one soft polar mode was 30% too low."}, "notes": ["The force constants are from frozen waves at 4 distinct wavevectors, on a superlattice that is at least 10 Å across.", "The LO–TO splitting is from Born charges and ε∞ found by perturbation theory with r²SCAN.", "The optical frequencies at Γ are without the shift of the longitudinal modes.", "The sums over the modes are given whether or not the crystal survives to each temperature, and leave out anharmonicity and thermal expansion.", "An instability between the calculated wavevectors could be missed, as could a weak one to a uniform strain.", "The Debye temperature is that of a Debye spectrum with the same mean frequency, and can lie far from the usual one, which rests on the sound waves.", "The vibrations are calculated without spin–orbit coupling, which can shift them with such heavy atoms.", "The remaining notes are on the crystal's structure and ground state.", "The gap in r²SCAN+rVV10 is typically 20 to 30% too narrow, by our tests.", "With spin–orbit coupling a gap in r²SCAN+rVV10 is usually too narrow, so it needn't be nearer the real one than the gap without."], "caution": "Some of these results are doubtful; see the notes after them.", "values": {"has_imaginary_modes": null, "highest_frequency_cm-1": 1501, "optical_frequencies_at_gamma_cm-1": [22, 22, 25, 25, 35, 35, 46, 48, 48, 50, 50, 60, 71, 71, 73, 73, 82, 85, 87, 90, 90, 91, 91, 91, 91, 95, 95, 103, 103, 104, 104, 105, 116, 116, 116, 122, 122, 122, 122, 123, 123, 125, 125, 125, 125, 132, 132, 134, 134, 143, 143, 156, 156, 156, 158, 169, 173, 179, 179, 180, 180, 180, 206, 210, 210, 210, 210, 210, 210, 214, 214, 294, 402, 425, 427, 682, 682, 682, 682, 685, 685, 685, 685, 686, 686, 686, 686, 839, 843, 851, 851, 861, 861, 1074, 1074, 1075, 1075, 1076, 1076, 1414, 1414, 1414, 1414, 1429, 1429, 1430, 1430, 1435, 1435, 1436, 1436], "highest_longitudinal_frequency_at_gamma_cm-1": 1501, "frequencies_at_zone_boundary_cm-1": {"A": [12, 12, 12, 12, 27, 27, 32, 32, 32, 32, 49, 49, 49, 49, 72, 72, 72, 72, 72, 72, 87, 87, 90, 90, 90, 90, 93, 93, 93, 93, 104, 104, 104, 104, 114, 114, 118, 118, 118, 118, 123, 123, 123, 123, 125, 125, 125, 125, 133, 133, 133, 133, 143, 143, 156, 156, 157, 157, 171, 171, 180, 180, 180, 180, 206, 206, 210, 210, 210, 210, 210, 210, 214, 214, 403, 403, 426, 426, 682, 682, 682, 682, 685, 685, 685, 685, 686, 686, 686, 686, 842, 842, 851, 851, 861, 861, 1074, 1074, 1075, 1075, 1076, 1076, 1414, 1414, 1414, 1414, 1430, 1430, 1430, 1430, 1436, 1436, 1436, 1436], "M": [30, 31, 38, 44, 47, 55, 56, 57, 60, 60, 61, 62, 65, 66, 68, 69, 69, 69, 73, 76, 80, 88, 89, 91, 94, 96, 98, 100, 108, 109, 110, 111, 111, 112, 122, 122, 125, 126, 138, 139, 146, 146, 147, 148, 149, 150, 156, 156, 159, 161, 167, 168, 168, 175, 176, 177, 179, 180, 188, 191, 192, 192, 208, 215, 215, 217, 221, 221, 229, 231, 232, 233, 242, 243, 296, 306, 384, 387, 689, 689, 693, 693, 697, 697, 705, 705, 707, 707, 719, 719, 838, 839, 849, 850, 859, 859, 1070, 1070, 1071, 1071, 1072, 1072, 1405, 1405, 1412, 1414, 1416, 1417, 1431, 1435, 1455, 1471, 1479, 1492], "L": [30, 30, 43, 43, 48, 48, 58, 58, 61, 61, 61, 61, 65, 65, 66, 66, 72, 72, 72, 72, 85, 85, 89, 89, 96, 96, 99, 99, 109, 109, 111, 111, 111, 111, 122, 122, 126, 126, 138, 138, 146, 146, 146, 146, 150, 150, 156, 156, 160, 160, 168, 168, 172, 172, 177, 177, 179, 179, 190, 190, 192, 192, 212, 212, 215, 215, 221, 221, 230, 230, 233, 233, 242, 242, 302, 302, 385, 385, 689, 689, 693, 693, 697, 697, 705, 705, 707, 707, 719, 719, 839, 839, 850, 850, 859, 859, 1070, 1070, 1071, 1071, 1072, 1072, 1405, 1405, 1413, 1413, 1417, 1417, 1432, 1432, 1462, 1462, 1487, 1487]}, "dispersion_cm-1": {"(ζ, 0, 0)": {"ζ = 0": [0, 0, 0, 22, 22, 25, 25, 35, 36, 46, 48, 48, 50, 50, 60, 71, 71, 73, 82, 85, 87, 90, 90, "…", 1430, 1430, 1430, 1435, 1435, 1436, 1501], "ζ = 1/4*": [27, 27, 30, 43, 47, 50, 52, 56, 57, 57, 58, 64, 66, 68, 70, "…", 1428, 1448, 1464, 1477, 1497], "ζ = 1/2": [30, 31, 38, 44, 47, 55, 56, 57, 60, 60, 61, 62, 65, 66, 68, "…", 1435, 1455, 1471, 1479, 1492]}, "(ζ, ζ, 0)": {"ζ = 0": [0, 0, 0, 22, 22, 25, 25, 35, 36, 46, 48, 48, 50, 50, 60, 71, 71, 73, 82, 85, 87, 90, 90, "…", 1430, 1430, 1430, 1435, 1435, 1436, 1501], "ζ = 1/3": [21, 34, 44, 44, 48, 50, 50, 60, 60, 60, 60, 61, 62, 62, 76, 76, 78, 78, 81, 81, 83, 90, 90, 92, 95, "…", 1417, 1417, 1431, 1431, 1439, 1439, 1449, 1449, 1459, 1459], "ζ = 1/2": [30, 31, 38, 44, 47, 55, 56, 57, 60, 60, 61, 62, 65, 66, 68, "…", 1435, 1455, 1471, 1479, 1492]}, "(0, 0, ζ)": {"ζ = 0": [0, 0, 0, 22, 22, 25, 25, 35, 35, 46, 48, 48, 50, 50, 60, 71, 71, 73, 73, 82, 86, 87, 90, 90, 91, 91, 91, 91, "…", 1414, 1414, 1429, 1429, 1430, 1430, 1435, 1435, 1436, 1436], "ζ = 1/4*": [6, 6, 14, 18, 18, 28, 28, 34, 34, 39, 49, 49, 50, 50, 65, 71, 71, 73, 73, 79, 87, 87, 90, 90, "…", 1414, 1414, 1414, 1414, 1429, 1429, 1430, 1430, 1435, 1435, 1436, 1436], "ζ = 1/2": [12, 12, 12, 12, 27, 27, 32, 32, 32, 32, 49, 49, 49, 49, 72, 72, 72, 72, 73, 73, 87, 87, 90, 90, 90, 90, 93, 93, 93, 93, 104, 104, 104, 104, 114, 114, 118, 118, 118, 118, 123, 123, 123, 123, 125, 125, 125, 125, 133, 133, 133, 133, "…", 1075, 1075, 1076, 1076, 1414, 1414, 1414, 1414, 1430, 1430, 1430, 1430, 1436, 1436, 1436, 1436]}}, "density_of_states": {"bin_width_cm-1": 100, "percent_of_modes": [24, 31, 10, 3, 0, 0, 7, 4, 5, 0, 5, 0, 0, 0, 11]}, "mean_frequency_cm-1": 422, "mean_frequency_by_element_cm-1": {"K": 130, "Pb": 78, "C": 986, "O": 467, "F": 180}, "debye_temperature_of_the_mean_frequency_K": 809, "widest_gap_cm-1": 329, "branch_groups": [{"branches": 74, "range_cm-1": [0, 260], "kinetic_energy_percent": {"O": 43, "Pb": 24, "K": 16, "F": 11}}, {"branches": 4, "range_cm-1": [294, 427], "kinetic_energy_percent": {"F": 89}}, {"branches": 12, "range_cm-1": [682, 720], "kinetic_energy_percent": {"O": 93}}, {"branches": 2, "range_cm-1": [838, 843], "kinetic_energy_percent": {"C": 78, "O": 22}}, {"branches": 2, "range_cm-1": [849, 852], "kinetic_energy_percent": {"C": 79, "O": 21}}, {"branches": 2, "range_cm-1": [859, 861], "kinetic_energy_percent": {"C": 79, "O": 21}}, {"branches": 6, "range_cm-1": [1069, 1076], "kinetic_energy_percent": {"O": 100}}, {"branches": 12, "range_cm-1": [1405, 1501], "kinetic_energy_percent": {"C": 73, "O": 27}}], "zero_point_energy_meV_per_atom": 78.4, "vibrational_free_energy_meV_per_atom": {"50 K": 78, "100 K": 74, "200 K": 57, "298 K": 33, "600 K": -77, "1000 K": -274}, "vibrational_entropy_J_per_K_mol_atoms": {"50 K": 4.1, "100 K": 10.7, "200 K": 20.6, "298 K": 27.4, "600 K": 41.3, "1000 K": 52.9}, "isochoric_heat_capacity_J_per_K_mol_atoms": {"50 K": 6.8, "100 K": 12.2, "200 K": 16.0, "298 K": 18.1, "600 K": 21.7, "1000 K": 23.5}, "isochoric_specific_heat_at_298_K_J_per_g_K": 0.374, "mean_on_site_force_constant_N_per_m": {"K": 44, "Pb": 104, "C": 864, "O": 365, "F": 53}, "rms_displacement_along_one_axis_at_298_K_Å": null, "rms_displacement_along_one_axis_at_0_K_Å": null, "rms_displacement_by_axis_at_298_K_Å": null}, "structure": {"cell": {"a": 5.272, "c": 23.001}, "sites": [["K", "4f", "1/3", "2/3", 0.6533], ["Pb", "2c", "1/3", "2/3", 0.25], ["Pb", "4f", "1/3", "2/3", 0.0463], ["C", "2b", 0, 0, 0.25], ["C", "4e", 0, 0, 0.0649], ["O", "6h", 0.8589, 0.7178, 0.25], ["O", "12k", 0.1411, 0.2822, 0.5646], ["F", "4f", "1/3", "2/3", 0.1451]], "relaxed_in": "r²SCAN+rVV10", "starting_structure": "a measured one from the Crystallography Open Database"}, "ground_state": {"method": "r²SCAN+rVV10", "program": "dft", "energy_above_hull_meV_per_atom": 2, "magnetic_order": "none"}, "notes_on_the_results": {"notes": ["No mode is imaginary at the wavevectors that were calculated. Between them the interpolation dips to 15i cm⁻¹ in a few modes, which is probably its own error. Calculated directly at K, where it gave 15i, the lowest mode is 21 cm⁻¹.", "The zone's boundary is listed only where a wave doubles the cell. The softest mode there has 69% of its kinetic energy on Pb and 16% on O, and moves the atoms mostly perpendicular to c.", "The displacements are unsettled and may be far off, and the sums at 50 to 200 K are less sure than the rest, since they rest on the longest waves, which the interpolation makes too soft.", "A mode at Γ or on the zone's boundary is too soft, beside the calculation's noise, to be sure of its frequency or that it's real.", "The dispersion's lines are in the reciprocal axes of the conventional cell, and run from Γ up to the wave that doubles the primitive cell. A point with * is interpolated, which is least sure for the lowest branches, and can make a real mode imaginary. At ζ = 0 the longitudinal modes have their shift for that direction. Here the interpolation may well make the lowest modes too soft. Only the lowest and the highest modes are listed, and … stands for the rest.", "The remaining notes are on the crystal's structure and ground state.", "The ground state's band edges weren't searched for again with spin–orbit coupling, so its gap with that may be too wide."]}, "run_times": {"this_property": ["r²SCAN+rVV10 single point, 75 runs: from 12 s (38 atoms, 72 k-points) to 82 s (76 atoms, 36 k-points) on 16 vCPUs (AMD EPYC), summing to 70 min.", "r²SCAN+rVV10 single point (38 atoms, 27 k-points): 23 s on 4 vCPUs (AMD EPYC).", "r²SCAN DFPT permittivity and Born charges with their ground state (38 atoms, 25 k-points, further k-points of its own for the field's response): 44 s on 16 vCPUs (AMD EPYC).", "phonopy, phonon spectrum and thermal properties from given force constants (38 atoms): 8 s on 4 vCPUs (AMD EPYC).", "phonopy, phonon density of states from given force constants (38 atoms): 4 s on 4 vCPUs (AMD EPYC).", "phonopy, phonon dispersion from given force constants (38 atoms): 3 s on 4 vCPUs (AMD EPYC).", "Together these used 19 vCPU-hours."]}}